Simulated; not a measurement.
{"formula": "SrAu2P", "space_group": "I-4m2", "property": "electric field gradients and quadrupole couplings", "method": {"name": "r²SCAN", "program": "dft", "known_error": "These runs use's own PAW data, which differ from the ground state's."}, "notes": ["The gradients are for atoms at rest. Vzz is the tensor's principal value of largest size. A coupling is the size of eQVzz/h, for the isotope's tabulated quadrupole moment Q (Stone, IAEA, INDC(NDS)-0833, 2021).", "Spin–orbit coupling is left out, which can move the gradients at and beside Au. In our tests it moved some heavy elements' by next to nothing, and Bi's in Bi₂Se₃ by over half."], "caution": "Some of these results are doubtful; see the notes after them.", "structure": {"cell": {"a": 4.38, "c": 9.604}, "sites": [["Sr", "2a", 0, 0, 0], ["Au", "4e", 0, 0, 0.3533], ["P", "2c", 0, 0.5, 0.25]], "relaxed_in": "r²SCAN", "starting_structure": "a calculated one from the Alexandria database"}, "values": {"sites": {"Sr": {"Vzz_1e21_V_per_m2": -0.29, "asymmetry": 0.0, "isotope": "87Sr", "quadrupole_coupling_size_MHz": 2.15, "highest_NQR_line_MHz": 0.358}, "Au": {"Vzz_1e21_V_per_m2": 45.9, "asymmetry": 0.56, "Vzz_axis": "at right angles to c", "isotope": "197Au", "quadrupole_coupling_size_MHz": 608, "highest_NQR_line_MHz": 319}, "P": {"Vzz_1e21_V_per_m2": 1.53, "asymmetry": 0.0}}}, "ground_state": {"method": "r²SCAN", "program": "dft", "energy_above_hull_meV_per_atom": 45, "magnetic_order": "none"}, "notes_on_the_results": {"notes": ["By Löwdin's projections in the DFT code, Au's d orbitals hold 9.62 electrons, and dxy + dx²−y² − (dxz + dyz)/2 − dz² is −0.09, with z along the axis of Vzz. These counts move charge from anions to cations, so they compare only between sites with like neighbours, and to about 0.03 electron. A positive imbalance makes Vzz more positive, but uneven p orbitals, which aren't counted, often outweigh it.", "The gradient at Au is less sure than the known error says. Those of linear gold(I) were 11 to 38% too small, and those of square-planar gold(III) up to 1.9 mm/s off, most of all where the measured one is near zero.", "At Sr and P, a coarser mesh of k-points may change the gradient by up to a quarter, or by 0.04 × 10²¹ V/m² where it is small."]}, "run_times": {"this_property": ["r²SCAN single point with electric field gradients (4 atoms, 11,664 k-points): 52 s on 4 vCPUs (Intel Xeon).", "r²SCAN single point with electric field gradients on a coarser k-mesh as a check (4 atoms, 4,500 k-points): 46 s on 4 vCPUs (Intel Xeon).", "r²SCAN single point (4 atoms, 2,304 k-points): 26 s on 4 vCPUs (AMD EPYC).", "Together these used 8.3 vCPU-minutes."]}}